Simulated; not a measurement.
{"formula": "NaSmP2S6", "space_group": "P2_1/c", "property": "relaxed structure and formation energy", "method": {"name": "r²SCAN", "program": "our DFT code", "known_error": "On compounds of trivalent lanthanides with 4f in the core in our tests, it missed measured volumes by 1.5% and five formation enthalpies by 0.1 eV per atom on average. Its competing phases and elements may have used any of our builds. Put on one zero, their energies agreed within 0.13 meV per atom in nine of ten, but about one magnetic run in fifty ended in another state."}, "notes": ["A learned potential took the relaxation's first steps, and DFT finished it. No distortion of lower symmetry was looked for, except any that an order of spins or orbitals brings, so the crystal may be unstable against one.", "The hull is built from a list of measured and predicted phases of these elements, in the same method. Most of those were relaxed by a learned potential and then loosely by DFT, which in a few left the potential's cell as it was.", "A label such as P1 counts that element's sites, in the structure's order.", "The formation energy is relative to bcc Na, rhombohedral Sm, black P (measured enthalpies usually start from red P or else from white P, which lies higher) and orthorhombic S₈.", "Sm is calculated as trivalent, with its 4f electrons held in the core, so their moment and levels are left out. Its PAW file is pslibrary's, regenerated with an added f projector that was set by agreement with VASP.", "Holding 4f in the core leaves false steps in formation energy from one lanthanide to the next. The energy above the hull mostly cancels these steps. A frozen 4f shell overstates the lanthanides' contraction. In our r²SCAN tests against measured cells, insulators' volumes were typically 2% too large with Pr or Nd and 1 to 2% too small with Dy to Tm, against 0.5% too large with Y, La or Lu. Sm's empty 4f level may really lie below the conduction band, and narrow the gap.", "The gap in r²SCAN is usually too narrow, unless a real 4f level lies inside it."], "caution": "Some of these results are doubtful; see the notes after them.", "structure": {"cell": {"a": 11.722, "b": 7.356, "c": 11.123, "beta": 111.6}, "sites": [["Na", "4e", 0.1425, 0.1114, 0.3764], ["Sm", "4e", 0.3473, 0.611, 0.5898], ["P", "4e", 0.1926, 0.6147, 0.2456], ["P", "4e", 0.3243, 0.1031, 0.7484], ["S", "4e", 0.0869, 0.5056, 0.3316], ["S", "4e", 0.1215, 0.6991, 0.0607], ["S", "4e", 0.2189, 0.2037, 0.131], ["S", "4e", 0.3049, 0.6863, 0.8523], ["S", "4e", 0.4065, 0.1866, 0.9348], ["S", "4e", 0.4492, 0.5207, 0.1868]], "relaxed_in": "r²SCAN", "before_relaxation": {"source": "a measured one from the Crystallography Open Database", "space_group": "P2_1/c", "cell": {"a": 11.579, "b": 7.299, "c": 11.072, "beta": 111.3}, "sites": [["Na", "4e", 0.1397, 0.109, 0.3791], ["Sm", "4e", 0.3461, 0.6099, 0.5906], ["P", "4e", 0.1927, 0.6145, 0.2493], ["P", "4e", 0.3232, 0.1036, 0.7495], ["S", "4e", 0.0879, 0.5068, 0.3385], ["S", "4e", 0.1191, 0.7004, 0.0651], ["S", "4e", 0.216, 0.2029, 0.1333], ["S", "4e", 0.307, 0.6853, 0.8547], ["S", "4e", 0.407, 0.1877, 0.9356], ["S", "4e", 0.4491, 0.5197, 0.1857]]}}, "values": {"formation_energy_eV_per_atom": -1.099, "energy_above_hull_meV_per_atom": 0, "band_gap_eV": 3.15, "gap_is_direct": false, "least_direct_gap_eV": 3.23, "density_g_per_cm3": 3.19, "volume_Å3_per_atom": 22.29, "magnetic_order_without_4f_moments": "none", "dimensions_of_bonding": 3, "is_polar": false, "nearest_neighbours_Å": {"P–S": 1.99, "Sm–S": 2.89, "Na–S": 2.93}, "neighbours": {"Na": "8 S at 2.93 to 3.48 Å [1 more S at 4.08 Å]", "Sm": "9 S at 2.89 to 3.42 Å", "P1 and P2": "3 S at 1.99 to 2.05 Å and 1 P at 2.22 Å", "S1": "1 P at 1.99 Å, 2 Na at 2.93 and 2.97 Å and 1 Sm at 3.42 Å", "S2 and S3": "1 P at 2.01 to 2.02 Å, 1 Sm at 2.89 to 2.90 Å and 2 Na at 2.97 to 3.48 Å", "S4 and S5": "1 P at 2.03 Å, 2 Sm at 2.91 to 3.19 Å and 1 Na at 2.98 to 3.28 Å", "S6": "1 P at 2.05 Å and 2 Sm at 2.90 and 3.00 Å"}, "shortest_distances_of_other_pairs_Å": {"Sm–P": 3.56, "Na–P": 3.63}, "lowest_mixture_of_other_formulas": [{"formula": "SmPS4", "space_group": "I4_1/acd", "share_of_atoms": 0.6, "formation_energy_eV_per_atom": -1.251, "structure_is_from": "the Materials Project"}, {"formula": "Na4P2S6", "space_group": "C2/m", "share_of_atoms": 0.3, "formation_energy_eV_per_atom": -1.012, "structure_is_from": "the Materials Project"}, {"formula": "PS", "space_group": "P2_1/c", "share_of_atoms": 0.1, "formation_energy_eV_per_atom": -0.194, "structure_is_by_analogy": true}], "energy_above_that_mixture_meV_per_atom": -26}, "measured": ["Measured at an unlisted temperature: a = 11.579 Å, b = 7.299 Å, c = 11.072 Å and β = 111.30° (Goh et al., Journal of Solid State Chemistry 160, 195, 2001; COD 1526110). The relaxed volume is 2.3% larger. In the measured cell, the relaxed fractional coordinates put every atom within 0.08 Å of its measured place.", "Measured: volume 21.80 Å³/atom (diffraction)."], "notes_on_the_results": {"notes": ["Through its 8 S, Na shares a face with 1 Sm, edges with 1 Na, 2 Sm and 2 P, and corners with 4 Na, 3 Sm and 4 P. Through its 9 S, Sm shares a face with 1 Na, edges with 2 Na, 1 Sm and 3 P, and corners with 3 Na, 4 Sm and 3 P. Through its 3 S, P1 shares edges with 1 Na and 2 Sm, and corners with 3 Na. Through its 3 S, P2 shares edges with 1 Na and 1 Sm, and corners with 1 Na and 3 Sm.", "The PS in the mixture lies 30 meV per atom below a measured form, which is in space group C2/c (COD 2106562).", "Another structure of this formula, one built by analogy with a form of NaErP₂S₆, in space group P-1, lies 3 meV per atom below the crystal, which counts as a tie, and its volume is about 4% larger.", "The relaxed crystal is itself among the listed phases, one from the Materials Project, and the Materials Project or the COD lists a sample in its space group.", "No moments survive from a start with parallel spins.", "The band gap is indirect, from a point near k = (0.3, 0.3, −0.36) to a point near k = (0.04, 0, −0.4). The least direct gap lies at Γ. Here k is in the reciprocal axes of the conventional cell."]}, "run_times": {"relaxation_and_ground_state": ["The learned potential PET-OMat, first guess at the structure, which DFT may not use (40 atoms): 16 s on 4 vCPUs (AMD EPYC).", "Our DFT code, r²SCAN single point, 2 runs (40 atoms): 12 s (12 k-points, spin-polarised) and 12 s (48 k-points) on 16 vCPUs (AMD EPYC).", "Our DFT code, r²SCAN relaxation (40 atoms, 12 k-points, 9 steps): 21 s on 16 vCPUs (AMD EPYC).", "Our DFT code, r²SCAN single point with band energies, 3 runs (40 atoms, 12 k-points): from 15 s (bands at 26 k-points) to 49 s (bands at 51 k-points) on 16 vCPUs (AMD EPYC), summing to 86 s.", "Together these used 36 vCPU-minutes."]}}